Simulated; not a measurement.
{"formula": "MgZrAu2", "space_group": "P4/mmm", "property": "electric field gradients and quadrupole couplings", "method": {"name": "r²SCAN", "program": "dft", "known_error": "These runs use the DFT code's usual PAW data, as the ground state did."}, "notes": ["The gradients are for atoms at rest. Vzz is the tensor's principal value of largest size. A coupling is the size of eQVzz/h, for the isotope's tabulated quadrupole moment Q (Stone, IAEA, INDC(NDS)-0833, 2021).", "Spin–orbit coupling is left out, which can move the gradients at and beside Au. In our tests it moved some heavy elements' by next to nothing, and Bi's in Bi₂Se₃ by over half.", "The gradients are those of the magnetic state, whose order, uneven filling of the orbitals or slight distortion can give a site a gradient or an asymmetry that the structure's symmetry forbids. Where it makes a site's atoms differ, the largest is given. An NQR line leaves out the hyperfine field of that order, which would split it.", "The remaining notes are on the crystal's structure and ground state.", "r²SCAN can give a metal moments that are too large, or that the real one lacks, and can choose the wrong order."], "caution": "Some of these results are doubtful; see the notes after them.", "structure": {"cell": {"a": 3.209, "c": 7.237}, "sites": [["Mg", "1a", 0, 0, 0], ["Zr", "1b", 0, 0, 0.5], ["Au", "2h", 0.5, 0.5, 0.2361]], "relaxed_in": "r²SCAN", "starting_structure": "a calculated one from the Open Quantum Materials Database"}, "values": {"sites": {"Mg": {"Vzz_1e21_V_per_m2": 0.28, "asymmetry": 0.0, "isotope": "25Mg", "quadrupole_coupling_size_MHz": 1.34, "highest_NQR_line_MHz": 0.401}, "Zr": {"Vzz_1e21_V_per_m2": 1.37, "asymmetry": 0.0, "isotope": "91Zr", "quadrupole_coupling_size_MHz": 5.83, "highest_NQR_line_MHz": 1.75}, "Au": {"Vzz_1e21_V_per_m2": -6.31, "asymmetry": 0.0, "Vzz_axis": "along c", "isotope": "197Au", "quadrupole_coupling_size_MHz": 83.5, "highest_NQR_line_MHz": 41.8}}}, "ground_state": {"method": "r²SCAN", "program": "dft", "energy_above_hull_meV_per_atom": 50, "magnetic_order": "ferromagnetic", "kind_of_order_is_decided_in_this_method": false}, "notes_on_the_results": {"notes": ["By Löwdin's projections in the DFT code, Au's d orbitals hold 9.69 electrons, and dxy + dx²−y² − (dxz + dyz)/2 − dz² is +0.02, with z along the axis of Vzz. These counts move charge from anions to cations, so they compare only between sites with like neighbours, and to about 0.03 electron. A positive imbalance makes Vzz more positive, but uneven p orbitals, which aren't counted, often outweigh it.", "The gradient at Au is less sure than the known error says. Those of linear gold(I) were 11 to 38% too small, and those of square-planar gold(III) up to 1.9 mm/s off, most of all where the measured one is near zero.", "At Mg and Zr, a coarser mesh of k-points may change the gradient by up to a quarter, or by 0.04 × 10²¹ V/m² where it is small.", "The remaining notes are on the crystal's structure and ground state.", "The crystal lies 50 meV per atom above another structure of this formula, one from the Materials Project in space group Fm-3m.", "The magnetic order is undecided, since the lowest states are too close to rank with confidence."]}, "run_times": {"this_property": ["r²SCAN single point with electric field gradients (4 atoms, 13,520 k-points, spin-polarised): 44 s on 16 vCPUs (Intel Xeon).", "r²SCAN single point with electric field gradients on a coarser k-mesh as a check (4 atoms, 5,184 k-points, spin-polarised): 56 s on 4 vCPUs (Intel Xeon).", "r²SCAN single point (4 atoms, 3,072 k-points, spin-polarised): 1.9 min on 4 vCPUs (Intel Xeon).", "Together these used 23 vCPU-minutes."]}}